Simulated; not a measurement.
{"formula": "C28H18N6", "space_group": "P-1", "property": "refractive index and optical absorption", "method": {"name": "r²SCAN+rVV10 by independent particles, moved to HSE06's gap, without excitons, local fields, phonons or spin–orbit coupling", "program": "dft", "known_error": "In our tests on three crystals of molecules or rare-gas atoms the refractive index was 6 to 9% too high, partly because their relaxed cells are denser than the measured ones."}, "notes": ["The onsets rest on HSE06's gap, which is too narrow in such crystals, and leave out excitons, which lower a real edge and so take back much of that error, or reverse it. In our two tests, that gap lay 0.3 and 0.4 eV above the measured edge of absorption.", "Coordinates of k are in the reciprocal axes of the conventional cell."], "caution": "Some of these results are doubtful; see the notes after them.", "structure": {"cell": {"a": 6.874, "b": 8.441, "c": 9.574, "alpha": 91.5, "beta": 108.87, "gamma": 110.14}, "sites": [["C", "2i", 0.002, 0.4615, 0.2226], ["C", "2i", 0.0189, 0.388, 0.3539], ["C", "2i", 0.0243, 0.9448, 0.1428], ["C", "2i", 0.0407, 0.8838, 0.2894], ["C", "2i", 0.1321, 0.159, 0.9849], ["C", "2i", 0.1228, 0.776, 0.6475], ["C", "2i", 0.1547, 0.6283, 0.9131], ["C", "2i", 0.1647, 0.1117, 0.1306], ["C", "2i", 0.2782, 0.869, 0.784], ["C", "2i", 0.295, 0.796, 0.919], ["C", "2i", 0.3299, 0.2315, 0.2536], ["C", "2i", 0.3969, 0.2054, 0.4043], ["C", "2i", 0.4452, 0.3992, 0.2333], ["C", "2i", 0.4611, 0.9276, 0.033], ["H", "2i", 0.2001, 0.871, 0.3434], ["H", "2i", 0.0921, 0.2393, 0.726], ["H", "2i", 0.1156, 0.5902, 0.2296], ["H", "2i", 0.1443, 0.461, 0.4589], ["H", "2i", 0.1114, 0.8306, 0.5457], ["H", "2i", 0.1728, 0.571, 1.014], ["H", "2i", 0.0271, 0.9743, 0.3658], ["H", "2i", 0.2404, 0.2832, 0.9745], ["H", "2i", 0.446, 0.1153, 0.7391], ["N", "2i", 0.4289, 0.0354, 0.8156], ["N", "2i", 0.4623, 0.1931, 0.5299], ["N", "2i", 0.4644, 0.4624, 0.7827]], "relaxed_in": "r²SCAN+rVV10", "starting_structure": "a measured one from the Crystallography Open Database"}, "values": {"refractive_index_at_long_wavelengths": 2.56, "electronic_permittivity": 6.74, "refractive_index_at_589_nm": 1.41, "refractive_index_at_589_nm_by_polarisation": {"at 53° from c": 1.01, "at 16° from a": 1.11, "at 42° from b": 2.13}, "birefringence_at_long_wavelengths": 1.023, "birefringence_at_589_nm": 1.12, "abbe_number": null, "onset_of_direct_absorption_at_1_per_μm_eV": 0.59, "onset_above_band_gap_eV": 0.01, "onset_of_direct_absorption_at_10_per_μm_eV": 1.41, "direct_absorption_at_589_nm_per_μm": 38, "efficiency_of_an_ideal_solar_cell_0.5_μm_thick_by_direct_absorption_percent": 16.7}, "ground_state": {"method": "r²SCAN+rVV10", "program": "dft", "energy_above_hull_meV_per_atom": 265, "magnetic_order": "none"}, "notes_on_the_results": {"notes": ["Every transition is moved up by 0.30 eV, which makes the least direct gap 0.59 eV, as in HSE06. That is also its band gap.", "The transition across r²SCAN+rVV10's least direct gap, at the zone-boundary point k = (0, 0.5, −0.5), is weak: its Kane energy 2|p|²/m is 0.17 eV, as a mean over polarisations. The first transition at that point whose mean Kane energy is 1 eV or more lies 1.01 eV higher.", "Some polarisation reaches 1 per μm at 0.59 eV, but from 2.57 to 2.87 eV none does, and only at 3.18 eV do they all. The first polarisation lies at 10° from a and the last at 25° from a, 34° apart. In between, the strongest absorption falls back to 0.28 per μm, at 2.76 eV.", "Up to 8 eV, the mean ε₂, smoothed by 0.1 eV, has 9 peaks, of which the lowest in energy and the most prominent are 4.4 at 0.7 eV, 9.2 at 1.9 eV, 5.4 at 3.9 eV and 3.1 at 5.2 eV.", "Light of 589 nm lies above the direct gap, so the index there is the real part of a complex one, which we haven't tested and which can change fast with the wavelength. The mean index doesn't rise from 656 nm to 486, where it is 2.34 and 1.15, so it has no Abbe number.", "The mean indices, the absorption, its onsets and the efficiency are from n and k averaged over the three principal polarisations, whose permittivities are the eigenvalues of the complex tensor. The electronic permittivity is the mean of those eigenvalues in the static limit, and so needn't be the mean index squared. At 589 nm the three polarisations have indices of 1.01, 1.10 and 2.13, and coefficients 4πk/λ of 113, 0.88 and 0.14 per μm. The onsets that are given for single polarisations are for linear ones, which needn't be these. Where the polarisations differ much, a real film or powder can be far from their mean, depending on its grains' size and orientation. For the first polarisation, ε₁ is negative, and a flat face would reflect 87% of the light, so the coefficient says how fast light dies away inside the crystal, and not how much of a beam is absorbed. Strong transitions at lower photon energies push at least one polarisation's ε₁ near or below zero there. Local fields and those transitions' lifetimes would move and weaken that resonance, so the values at this wavelength are only rough.", "Sunlight (AM1.5G) offers 63.0 mA/cm² above the band gap of 0.59 eV, of which a film 500 nm thick on a mirror, with no reflection at its front, absorbs 57.5. With only the radiative loss of a perfect absorber with that gap, a film's efficiency would be 16.7%. That is as uncertain as the absorption near the edge.", "The shift exceeds the gap that it corrects, so the strength of the absorption near the edge is uncertain. Local fields, which are strong in a molecule or a molecular ion, would lower the index most along its bonds, and can halve the birefringence.", "The remaining notes are on the crystal's structure and ground state.", "Its volume ends 7% smaller than in the measured structure from which it began. The calculation leaves out thermal and zero-point expansion.", "In r²SCAN+rVV10, a gap as narrow as this crystal's is often half the real one, or less."]}, "run_times": {"this_property": ["HSE06 single point with band energies, 2 runs (52 atoms, 36 k-points): 29 s (bands at 7 k-points) and 38 s (bands at 6 k-points) on 32 vCPUs.", "r²SCAN+rVV10 single point with independent-particle optics (52 atoms, 80 k-points, 202 bands, k·p interpolation between the k-points): 44 s on 16 vCPUs (AMD EPYC).", "r²SCAN+rVV10 single point with independent-particle optics (52 atoms, 80 k-points, 1 k-point for the optics, 58 empty bands): 34 s on 16 vCPUs (AMD EPYC).", "Together these used 57 vCPU-minutes."]}}